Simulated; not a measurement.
{"material": "amorphous Y₀.₇La₀.₃O₁.₀₉N₀.₂₇ on Si", "family": "amorphous insulators on silicon, germanium and other cubic channels", "design": {"channel": "Si", "host": "Y", "guest": "La", "share": 0.3, "nitrogen": 0.2}, "what": "one periodic stack of amorphous Y₀.₇La₀.₃O₁.₀₉N₀.₂₇ and Si(001), with two interfaces", "formula": "La14Y32N16O61Si88", "method": "A stack is periodic, with two abrupt interfaces on Si(001), and has no native oxide, interlayer, hydrogen or fixed charge. The insulator has just enough extra anions to take the electrons of the faces' cut bonds. The insulator was melted and quenched between the faces by the learned potential PET-MAD, with every mass set to 25 u, under restraints that keep the channel whole, its back bonds free of anions, the anions apart and the film unpolarised. Then r²SCAN relaxed it for up to about eight steps at one k-point, with the channel's inner planes held, and lined up the two sides by the potentials at their atoms. The insulator's edges are medians over 6 cells of the glass alone, which PET-MAD quenched and r²SCAN relaxed. They are from PBE0 with 1/ε∞ of exact exchange, in one snapshot of PET-MAD's zero-point and 300 K vibrations. The channel's edges are HSE06's at r²SCAN's lattice, with the valence edge raised as spin–orbit coupling raises r²SCAN's. The code is our DFT code, but for the channel's lattice and spin–orbit shift and the glass's ε∞, which are VASP's.", "check_against_measurements": {"summary": "This method failed its check, against internal photoemission from one group on 12 channels and photoemission from seven groups on silicon. Between channels, a change in the insulator's conduction edge over the channel's valence edge was 0.68 eV off (root mean square), where 0.5 was allowed and predicting no change gives 0.70. A change of insulator was 0.69 eV off for electrons, against 0.64, and 0.87 for holes, against 0.92. Without silica, both were about twice as far off as predicting no change. Against internal photoemission, the conduction edges of insulators other than silica lay 0.5 eV too low on silicon, on average, and 0.5 eV too high on germanium. Barriers for holes were 0.7 eV too high on average, and Al₂O₃'s and HfO₂'s on silicon 0.9 to 2.3 eV too high. Nine of the alloy channels weren't compared, SiGe among them. The channel's gap, which the barrier for electrons subtracts, is unchecked, as are the density, the permittivity and the bonds.", "properties": {}}, "caveats": ["The potential feels no long-range field, and it sets where the ions near the interface end up, and so the interface's dipole. Melting eight pairs again in r²SCAN moved their mean barriers by up to 0.7 eV, and the standard errors leave that out.", "A stack has a gap if r²SCAN gives it over 0.3 eV at its one k-point. The others are averaged in, and the mean is unsound if they are the majority.", "By our own rule, a cell is partly crystallised if its cations' strongest Bragg peak is over half a perfect crystal's. Glassy ones have 0.15 to 0.4 of it, and some lie between.", "The hybrid's gaps of these glasses can miss those of real films by about 2 eV either way. Silica's is 9.9 eV against a measured 8.9 (Afanas'ev and Stesmans, 2000)."], "against_photoemission": "This very pair wasn't compared. In the check's Y₂O₃ on Si, the insulator's conduction edge over the channel's valence edge is 0.13 eV below the median of 2 series of measurements (whose values span 0.4 eV), and the barrier for holes is 0.14 eV below the median of 2 series of measurements (whose values span 0.8 eV). Nitrogen moves the valence edge, and this design may miss by another amount.", "this_stack": {"electron_barrier_ev": 1.171, "hole_barrier_ev": 1.453, "r2scan_gap_at_one_k_point_ev": 1.175}, "mean_of_all_stacks": {"electron_barrier_ev": 1.374, "hole_barrier_ev": 1.248, "percent_with_a_gap": 70.0}, "partly_crystallised": false, "strongest_bragg_peak_of_the_cations": 0.205, "mean_atom_of_the_channel_faces": {"bonds_to_insulator_anions": 2.0, "bonds_to_insulator_cations": 0.0, "bonds_along_the_face": 0.0, "share_with_under_four_bonds": 0.0}, "largest_force_left_ev_angstrom": 0.355, "quench_ps": 13.8, "structure_from_learned_potential": {"lattice_angstrom": [[10.88, 0.0, 0.0], [0.0, 10.88, 0.0], [0.0, 0.0, 33.068]], "sites_fractional": [["Si", 0.0255, 0.034, 0.4233], ["Si", 0.2261, 0.2286, 0.4082], ["Si", 0.9783, 0.4705, 0.4133], ["Si", 0.2708, 0.7773, 0.4175], ["Si", 0.4796, 0.9842, 0.4098], ["Si", 0.7534, 0.27, 0.4087], ["Si", 0.5216, 0.5257, 0.4082], ["Si", 0.7248, 0.7364, 0.4128], ["Si", 0.1181, 0.371, 0.3685], ["Si", 0.3692, 0.1206, 0.3685], ["Si", 0.123, 0.8841, 0.3771], ["Si", 0.3695, 0.6327, 0.3727], ["Si", 0.6221, 0.381, 0.3667], ["Si", 0.8732, 0.1188, 0.3754], ["Si", 0.6208, 0.8738, 0.3701], ["Si", 0.874, 0.6251, 0.3738], ["Si", 0.9932, 0.244, 0.3295], ["Si", 0.2444, 0.995, 0.3292], ["Si", 0.0016, 0.7532, 0.333], ["Si", 0.2484, 0.5008, 0.3306], ["Si", 0.4969, 0.2488, 0.3287], ["Si", 0.7508, 0.9993, 0.3308], ["Si", 0.497, 0.7488, 0.329], ["Si", 0.754, 0.5045, 0.3285], ["Si", 0.125, 0.125, 0.2879], ["Si", 0.375, 0.375, 0.2879], ["Si", 0.125, 0.625, 0.2879], ["Si", 0.375, 0.875, 0.2879], ["Si", 0.625, 0.125, 0.2879], ["Si", 0.875, 0.375, 0.2879], ["Si", 0.625, 0.625, 0.2879], ["Si", 0.875, 0.875, 0.2879], ["Si", 0.0, 0.0, 0.2468], ["Si", 0.25, 0.25, 0.2468], ["Si", 0.0, 0.5, 0.2468], ["Si", 0.25, 0.75, 0.2468], ["Si", 0.5, 0.0, 0.2468], ["Si", 0.75, 0.25, 0.2468], ["Si", 0.5, 0.5, 0.2468], ["Si", 0.75, 0.75, 0.2468], ["Si", 0.125, 0.375, 0.2056], ["Si", 0.375, 0.125, 0.2056], ["Si", 0.125, 0.875, 0.2056], ["Si", 0.375, 0.625, 0.2056], ["Si", 0.625, 0.375, 0.2056], ["Si", 0.875, 0.125, 0.2056], ["Si", 0.625, 0.875, 0.2056], ["Si", 0.875, 0.625, 0.2056], ["Si", 0.0, 0.25, 0.1645], ["Si", 0.25, 0.0, 0.1645], ["Si", 0.0, 0.75, 0.1645], ["Si", 0.25, 0.5, 0.1645], ["Si", 0.5, 0.25, 0.1645], ["Si", 0.75, 0.0, 0.1645], ["Si", 0.5, 0.75, 0.1645], ["Si", 0.75, 0.5, 0.1645], ["Si", 0.125, 0.125, 0.1234], ["Si", 0.375, 0.375, 0.1234], ["Si", 0.125, 0.625, 0.1234], ["Si", 0.375, 0.875, 0.1234], ["Si", 0.625, 0.125, 0.1234], ["Si", 0.875, 0.375, 0.1234], ["Si", 0.625, 0.625, 0.1234], ["Si", 0.875, 0.875, 0.1234], ["Si", 0.9982, 0.004, 0.0823], ["Si", 0.2553, 0.2458, 0.0813], ["Si", 0.0022, 0.4979, 0.0807], ["Si", 0.2487, 0.7537, 0.0815], ["Si", 0.499, 0.0038, 0.0799], ["Si", 0.7514, 0.2497, 0.0807], ["Si", 0.4981, 0.5034, 0.0825], ["Si", 0.754, 0.748, 0.0815], ["Si", 0.1318, 0.3712, 0.0405], ["Si", 0.3796, 0.13, 0.0355], ["Si", 0.1284, 0.8872, 0.0414], ["Si", 0.3783, 0.6344, 0.0402], ["Si", 0.6198, 0.3756, 0.0418], ["Si", 0.8858, 0.1318, 0.0377], ["Si", 0.6339, 0.8802, 0.041], ["Si", 0.8823, 0.6265, 0.0382], ["Si", 0.0438, 0.2258, 0.9938], ["Si", 0.2324, 0.0216, 0.9958], ["Si", 0.9918, 0.7831, 0.9992], ["Si", 0.2733, 0.4857, 0.0021], ["Si", 0.4808, 0.2841, 0.9935], ["Si", 0.7784, 0.9821, 0.9993], ["Si", 0.5295, 0.7389, 1.0], ["Si", 0.7286, 0.5135, 0.0009], ["N", 0.2524, 0.8427, 0.8776], ["Y", 0.0629, 0.4746, 0.5778], ["La", 0.5628, 0.2071, 0.8383], ["La", 0.8206, 0.404, 0.8427], ["O", 0.881, 0.878, 0.984], ["O", 0.5347, 0.0519, 0.4502], ["O", 0.7987, 0.8856, 0.8839], ["O", 0.0949, 0.4557, 0.8891], ["Y", 0.5113, 0.8047, 0.5855], ["La", 0.0824, 0.9717, 0.7957], ["O", 0.5694, 0.9844, 0.5492], ["O", 0.6157, 0.5641, 0.7617], ["O", 0.074, 0.8636, 0.7339], ["O", 0.8287, 0.6275, 0.6895], ["Y", 0.8971, 0.7598, 0.6043], ["Y", 0.2421, 0.6616, 0.6565], ["N", 0.4837, 0.0264, 0.8767], ["O", 0.6207, 0.6309, 0.4275], ["Y", 0.981, 0.3004, 0.7604], ["O", 0.9806, 0.98, 0.468], ["Y", 0.2963, 0.7405, 0.9316], ["N", 0.2642, 0.9035, 0.5371], ["Y", 0.0818, 0.5921, 0.8339], ["O", 0.1776, 0.2991, 0.7503], ["O", 0.5009, 0.7782, 0.9523], ["O", 0.7906, 0.9518, 0.7068], ["Y", 0.1434, 0.0624, 0.5113], ["O", 0.3521, 0.8095, 0.6245], ["O", 0.0839, 0.05, 0.8743], ["O", 0.7858, 0.5288, 0.5079], ["O", 0.1372, 0.567, 0.7066], ["O", 0.261, 0.2467, 0.881], ["O", 0.173, 0.0792, 0.6576], ["Y", 0.5916, 0.1999, 0.5649], ["O", 0.0154, 0.3261, 0.6264], ["Y", 0.591, 0.5543, 0.5011], ["O", 0.2523, 0.5091, 0.8035], ["Y", 0.0033, 0.9906, 0.6895], ["Y", 0.1937, 0.9393, 0.6063], ["O", 0.9757, 0.299, 0.9558], ["La", 0.7029, 0.0104, 0.6484], ["O", 0.7711, 0.796, 0.455], ["Y", 0.2521, 0.699, 0.5242], ["O", 0.3598, 0.3081, 0.6916], ["O", 0.7824, 0.1712, 0.533], ["O", 0.0771, 0.8025, 0.6377], ["La", 0.4791, 0.5423, 0.8182], ["N", 0.993, 0.7854, 0.8241], ["La", 0.6117, 0.6588, 0.6953], ["O", 0.9542, 0.0985, 0.7505], ["N", 0.1285, 0.1446, 0.438], ["O", 0.073, 0.0606, 0.5699], ["La", 0.0077, 0.8732, 0.8961], ["O", 0.5397, 0.3647, 0.5253], ["O", 0.3063, 0.3141, 0.4392], ["La", 0.774, 0.9755, 0.5026], ["La", 0.4329, 0.8871, 0.8284], ["La", 0.935, 0.6799, 0.493], ["N", 0.4473, 0.3168, 0.7856], ["Y", 0.6595, 0.3749, 0.7436], ["O", 0.7469, 0.2588, 0.7914], ["Y", 0.8525, 0.3441, 0.496], ["O", 0.8944, 0.003, 0.6298], ["O", 0.8657, 0.3655, 0.4219], ["N", 0.6095, 0.4286, 0.858], ["O", 0.8454, 0.3587, 0.7169], ["O", 0.2028, 0.5484, 0.9623], ["La", 0.9716, 0.5293, 0.9423], ["Y", 0.8414, 0.4379, 0.6561], ["Y", 0.2399, 0.289, 0.814], ["N", 0.5824, 0.7462, 0.8584], ["O", 0.2196, 0.723, 0.4595], ["Y", 0.2844, 0.0425, 0.9007], ["O", 0.2784, 0.0764, 0.7981], ["Y", 0.0385, 0.234, 0.8898], ["O", 0.0634, 0.6691, 0.5484], ["O", 0.0539, 0.7427, 0.9555], ["O", 0.3863, 0.5751, 0.8974], ["Y", 0.2883, 0.4173, 0.9159], ["O", 0.4899, 0.4625, 0.4514], ["N", 0.7652, 0.4596, 0.9548], ["O", 0.9008, 0.5624, 0.6066], ["O", 0.6271, 0.6259, 0.9902], ["O", 0.2411, 0.4852, 0.5308], ["N", 0.7081, 0.224, 0.619], ["Y", 0.7878, 0.742, 0.8413], ["O", 0.8713, 0.5973, 0.879], ["Y", 0.923, 0.1828, 0.5877], ["O", 0.83, 0.2426, 0.8882], ["Y", 0.2306, 0.2716, 0.6418], ["O", 0.6069, 0.1798, 0.7109], ["Y", 0.543, 0.2965, 0.6567], ["O", 0.6933, 0.2477, 0.4533], ["N", 0.0219, 0.3106, 0.532], ["Y", 0.7368, 0.0816, 0.7533], ["Y", 0.422, 0.9706, 0.5036], ["O", 0.5567, 0.2446, 0.9532], ["N", 0.4152, 0.2716, 0.6042], ["O", 0.3442, 0.1485, 0.5036], ["O", 0.5643, 0.0395, 0.7866], ["La", 0.5993, 0.5731, 0.9129], ["Y", 0.4817, 0.2614, 0.4678], ["O", 0.238, 0.4943, 0.6171], ["Y", 0.1603, 0.3726, 0.4859], ["N", 0.1383, 0.1228, 0.9707], ["La", 0.397, 0.1493, 0.7428], ["O", 0.8429, 0.8289, 0.5425], ["O", 0.2918, 0.9358, 0.9597], ["Y", 0.6167, 0.9128, 0.9104], ["O", 0.3807, 0.8823, 0.4317], ["N", 0.0208, 0.4979, 0.461], ["O", 0.3971, 0.6075, 0.6966], ["O", 0.6375, 0.4589, 0.6776], ["N", 0.4647, 0.6476, 0.5446], ["O", 0.6724, 0.7982, 0.626], ["La", 0.9765, 0.6685, 0.7351], ["O", 0.7209, 0.037, 0.9577], ["Y", 0.2899, 0.4644, 0.7332], ["Y", 0.3907, 0.4522, 0.571], ["Y", 0.7571, 0.2488, 0.9481], ["O", 0.9529, 0.512, 0.7911], ["O", 0.0343, 0.2776, 0.8253], ["N", 0.3735, 0.3885, 0.9787]]}, "structure_after_r2scan": {"lattice_angstrom": [[10.88, 0.0, 0.0], [0.0, 10.88, 0.0], [0.0, 0.0, 33.068]], "sites_fractional": [["Si", 0.0202, 0.041, 0.4216], ["Si", 0.2276, 0.2285, 0.4057], ["Si", 0.9778, 0.4688, 0.4127], ["Si", 0.2693, 0.7781, 0.4173], ["Si", 0.4821, 0.9817, 0.4101], ["Si", 0.7524, 0.2713, 0.4075], ["Si", 0.522, 0.526, 0.4095], ["Si", 0.7256, 0.7336, 0.4112], ["Si", 0.1177, 0.3717, 0.3675], ["Si", 0.3719, 0.1178, 0.3682], ["Si", 0.1202, 0.8854, 0.3779], ["Si", 0.369, 0.6321, 0.3736], ["Si", 0.6195, 0.3827, 0.3668], ["Si", 0.8701, 0.1212, 0.374], ["Si", 0.6211, 0.872, 0.3696], ["Si", 0.8749, 0.6235, 0.3731], ["Si", 0.9926, 0.2444, 0.3287], ["Si", 0.2438, 0.9936, 0.3293], ["Si", 0.002, 0.7534, 0.3325], ["Si", 0.2491, 0.5013, 0.3302], ["Si", 0.4969, 0.2482, 0.3285], ["Si", 0.7499, 0.9987, 0.33], ["Si", 0.4956, 0.7472, 0.3289], ["Si", 0.7532, 0.5038, 0.3282], ["Si", 0.125, 0.125, 0.2879], ["Si", 0.375, 0.375, 0.2879], ["Si", 0.125, 0.625, 0.2879], ["Si", 0.375, 0.875, 0.2879], ["Si", 0.625, 0.125, 0.2879], ["Si", 0.875, 0.375, 0.2879], ["Si", 0.625, 0.625, 0.2879], ["Si", 0.875, 0.875, 0.2879], ["Si", 0.0, 0.0, 0.2468], ["Si", 0.25, 0.25, 0.2468], ["Si", 0.0, 0.5, 0.2468], ["Si", 0.25, 0.75, 0.2468], ["Si", 0.5, 0.0, 0.2468], ["Si", 0.75, 0.25, 0.2468], ["Si", 0.5, 0.5, 0.2468], ["Si", 0.75, 0.75, 0.2468], ["Si", 0.125, 0.375, 0.2056], ["Si", 0.375, 0.125, 0.2056], ["Si", 0.125, 0.875, 0.2056], ["Si", 0.375, 0.625, 0.2056], ["Si", 0.625, 0.375, 0.2056], ["Si", 0.875, 0.125, 0.2056], ["Si", 0.625, 0.875, 0.2056], ["Si", 0.875, 0.625, 0.2056], ["Si", 0.0, 0.25, 0.1645], ["Si", 0.25, 0.0, 0.1645], ["Si", 0.0, 0.75, 0.1645], ["Si", 0.25, 0.5, 0.1645], ["Si", 0.5, 0.25, 0.1645], ["Si", 0.75, 0.0, 0.1645], ["Si", 0.5, 0.75, 0.1645], ["Si", 0.75, 0.5, 0.1645], ["Si", 0.125, 0.125, 0.1234], ["Si", 0.375, 0.375, 0.1234], ["Si", 0.125, 0.625, 0.1234], ["Si", 0.375, 0.875, 0.1234], ["Si", 0.625, 0.125, 0.1234], ["Si", 0.875, 0.375, 0.1234], ["Si", 0.625, 0.625, 0.1234], ["Si", 0.875, 0.875, 0.1234], ["Si", 0.9999, 0.0017, 0.0824], ["Si", 0.2562, 0.2443, 0.0812], ["Si", 0.0035, 0.4959, 0.0813], ["Si", 0.2497, 0.7521, 0.0818], ["Si", 0.4993, 0.0025, 0.0803], ["Si", 0.7523, 0.2483, 0.0812], ["Si", 0.4982, 0.5024, 0.083], ["Si", 0.7535, 0.7473, 0.0821], ["Si", 0.1312, 0.3696, 0.0405], ["Si", 0.3795, 0.1252, 0.0355], ["Si", 0.1284, 0.8823, 0.0415], ["Si", 0.3781, 0.6319, 0.0403], ["Si", 0.6184, 0.372, 0.0432], ["Si", 0.8855, 0.1299, 0.0382], ["Si", 0.6322, 0.8776, 0.0415], ["Si", 0.8809, 0.6231, 0.0399], ["Si", 0.0447, 0.2214, 0.9947], ["Si", 0.2325, 0.0145, 0.9958], ["Si", 0.9881, 0.7769, 0.0011], ["Si", 0.2742, 0.4824, 0.0023], ["Si", 0.4821, 0.2802, 0.9949], ["Si", 0.7781, 0.9788, 0.0006], ["Si", 0.5327, 0.7326, 0.0008], ["Si", 0.7293, 0.5085, 0.0036], ["N", 0.2585, 0.8287, 0.8775], ["Y", 0.0586, 0.4548, 0.5757], ["La", 0.5728, 0.1976, 0.8392], ["La", 0.8301, 0.3941, 0.8434], ["O", 0.8799, 0.8742, 0.986], ["O", 0.5372, 0.0457, 0.4513], ["O", 0.8053, 0.8759, 0.8856], ["O", 0.0933, 0.4498, 0.8878], ["Y", 0.4788, 0.8002, 0.5832], ["La", 0.0845, 0.954, 0.7945], ["O", 0.5619, 0.9764, 0.545], ["O", 0.6123, 0.5527, 0.7599], ["O", 0.0675, 0.8405, 0.7342], ["O", 0.8218, 0.6198, 0.6874], ["Y", 0.9225, 0.7501, 0.5968], ["Y", 0.2317, 0.6454, 0.6565], ["N", 0.4899, 0.0154, 0.8769], ["O", 0.6236, 0.629, 0.4278], ["Y", 0.9839, 0.283, 0.761], ["O", 0.968, 0.9987, 0.4669], ["Y", 0.3078, 0.7279, 0.9312], ["N", 0.2874, 0.8794, 0.5449], ["Y", 0.0973, 0.5822, 0.8336], ["O", 0.1801, 0.2843, 0.7515], ["O", 0.5047, 0.7714, 0.9531], ["O", 0.7871, 0.934, 0.7084], ["Y", 0.1189, 0.0941, 0.5107], ["O", 0.3354, 0.7962, 0.6281], ["O", 0.0892, 0.0386, 0.8752], ["O", 0.7879, 0.5108, 0.5096], ["O", 0.1317, 0.5479, 0.7071], ["O", 0.2624, 0.2368, 0.8822], ["O", 0.1563, 0.0714, 0.655], ["Y", 0.5825, 0.1807, 0.564], ["O", 0.0012, 0.3105, 0.6221], ["Y", 0.5913, 0.5397, 0.5046], ["O", 0.2583, 0.4991, 0.8024], ["Y", 0.9974, 0.964, 0.6881], ["Y", 0.1899, 0.9295, 0.606], ["O", 0.9787, 0.2927, 0.9559], ["La", 0.6915, 0.9835, 0.6498], ["O", 0.7745, 0.7939, 0.4531], ["Y", 0.2485, 0.688, 0.5243], ["O", 0.3597, 0.2928, 0.6919], ["O", 0.7782, 0.1642, 0.5335], ["O", 0.0756, 0.794, 0.6397], ["La", 0.4831, 0.5283, 0.8182], ["N", 0.9974, 0.7728, 0.8262], ["La", 0.6018, 0.6466, 0.6898], ["O", 0.9561, 0.0834, 0.7491], ["N", 0.1263, 0.1496, 0.4355], ["O", 0.0514, 0.0263, 0.5665], ["La", 0.0153, 0.8615, 0.8969], ["O", 0.5334, 0.3516, 0.5258], ["O", 0.3095, 0.3144, 0.4364], ["La", 0.762, 0.9682, 0.5008], ["La", 0.442, 0.8759, 0.8288], ["La", 0.9269, 0.6708, 0.4912], ["N", 0.4482, 0.3028, 0.7878], ["Y", 0.6712, 0.3699, 0.7417], ["O", 0.7588, 0.2513, 0.7891], ["Y", 0.8521, 0.3269, 0.4945], ["O", 0.8845, 0.9746, 0.6289], ["O", 0.8667, 0.3634, 0.4219], ["N", 0.616, 0.4155, 0.8575], ["O", 0.86, 0.368, 0.7175], ["O", 0.2065, 0.544, 0.9615], ["La", 0.9704, 0.521, 0.9429], ["Y", 0.8451, 0.4352, 0.6553], ["Y", 0.2421, 0.2719, 0.815], ["N", 0.588, 0.7386, 0.8598], ["O", 0.2211, 0.7256, 0.4601], ["Y", 0.2894, 0.0302, 0.8998], ["O", 0.2797, 0.064, 0.7993], ["Y", 0.042, 0.2215, 0.8912], ["O", 0.0579, 0.6669, 0.5499], ["O", 0.0457, 0.7317, 0.9574], ["O", 0.3926, 0.5596, 0.8968], ["Y", 0.2899, 0.408, 0.9169], ["O", 0.4901, 0.4622, 0.4528], ["N", 0.7687, 0.4501, 0.9583], ["O", 0.9076, 0.5544, 0.6059], ["O", 0.6298, 0.62, 0.9911], ["O", 0.2309, 0.4757, 0.5315], ["N", 0.6962, 0.1885, 0.6188], ["Y", 0.791, 0.7326, 0.8431], ["O", 0.8458, 0.5854, 0.8836], ["Y", 0.9086, 0.1536, 0.5898], ["O", 0.8343, 0.2338, 0.8896], ["Y", 0.2285, 0.2602, 0.6422], ["O", 0.6122, 0.1735, 0.7123], ["Y", 0.5421, 0.2769, 0.6562], ["O", 0.6926, 0.2454, 0.4522], ["N", 0.0331, 0.2818, 0.5258], ["Y", 0.7399, 0.0694, 0.7533], ["Y", 0.4046, 0.9716, 0.502], ["O", 0.56, 0.2411, 0.955], ["N", 0.4078, 0.2531, 0.6045], ["O", 0.3298, 0.1516, 0.5025], ["O", 0.57, 0.0279, 0.7867], ["La", 0.6118, 0.559, 0.9125], ["Y", 0.4798, 0.2579, 0.4665], ["O", 0.2266, 0.4737, 0.6169], ["Y", 0.1647, 0.3715, 0.4816], ["N", 0.1382, 0.1176, 0.972], ["La", 0.4041, 0.14, 0.745], ["O", 0.8334, 0.8152, 0.5395], ["O", 0.2905, 0.9281, 0.9594], ["Y", 0.6232, 0.903, 0.9117], ["O", 0.3792, 0.8828, 0.4313], ["N", 0.0225, 0.4967, 0.4603], ["O", 0.3892, 0.5908, 0.695], ["O", 0.6413, 0.4399, 0.6742], ["N", 0.458, 0.6248, 0.5479], ["O", 0.6169, 0.788, 0.6326], ["La", 0.9664, 0.6452, 0.7355], ["O", 0.7222, 0.0314, 0.9583], ["Y", 0.2892, 0.4502, 0.7334], ["Y", 0.3826, 0.4359, 0.5705], ["Y", 0.76, 0.2415, 0.9495], ["O", 0.9606, 0.5016, 0.7937], ["O", 0.0367, 0.2615, 0.826], ["N", 0.3738, 0.383, 0.9799]]}, "definitions": "The barrier for holes is the channel's valence edge less the insulator's, and that for electrons is the insulator's conduction edge less the channel's. By our own rule, the glass's valence edge passes over one filled level for every 20 anions, which in oxides usually puts it 0.2 to 0.7 eV under the highest, and with nitrogen can put it further. Its conduction edge passes over up to as many empty levels that are spread over fewer than ten atoms.", "run_times": ["r²SCAN and HSE06 on the channel's crystal in our DFT code (8 atoms): 26 s on 16 vCPUs (Intel Xeon).", "melt, quench and vibrations of the glass with PET-MAD, 6 runs (97 atoms): 1,737 to 1,925 s each on 4 vCPUs (AMD EPYC).", "r²SCAN relaxation of the glass in our DFT code, 6 runs (97 atoms): 160 to 676 s each on 16 vCPUs (AMD EPYC, Intel Xeon).", "levels of the glass in our DFT code, once with HSE06 and twice with dielectric-dependent PBE0, 6 runs (97 atoms): 251 to 641 s each on 16 vCPUs (AMD EPYC, Intel Xeon).", "melt and quench of the insulator on the channel with PET-MAD, 10 runs (211 atoms): 468 to 2,856 s each on 16 vCPUs (AMD EPYC, Intel Xeon).", "r²SCAN relaxation of the stack in our DFT code, 10 runs (211 atoms): 147 to 330 s each on 16 vCPUs (AMD EPYC, Intel Xeon)."]}